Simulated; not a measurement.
{"formula": "La2RhZn6", "space_group": "P-3m1", "property": "plasma frequency and Fermi velocity", "method": {"name": "r²SCAN", "program": "The DFT code and BoltzTraP2 26.3.1", "known_error": "In our tests on 28 metals, its plasma frequencies missed the measured ones by 13% in the median and were mostly too high, most of all in the magnets Fe and FeSn, at 1.7 and 2.6 times the measured."}, "notes": ["BoltzTraP2 interpolated the bands from 146 irreducible k-points. The sums over the Fermi surface are at 300 K, without spin–orbit coupling. The plasma frequency is Drude's, unscreened. All electrons are taken to have one mean free path λ, which isn't calculated. Correlations that make electrons heavier are left out."], "values": {"plasma_frequency_eV": 3.65, "rms_fermi_velocity_1e5_m_per_s": 3.99, "resistivity_times_mean_free_path_1e-16_ohm_m2": 16.1, "lowest_plasma_frequency_eV": 3.6, "highest_plasma_frequency_eV": 3.68, "resistivity_times_mean_free_path_along_best_axis_1e-16_ohm_m2": 15.9, "resistivity_times_mean_free_path_along_worst_axis_1e-16_ohm_m2": 16.1}, "structure": {"cell": {"a": 5.833, "c": 5.853}, "sites": [["La", "2d", "1/3", "2/3", 0.1595], ["Rh", "1a", 0, 0, 0], ["Zn", "6i", 0.1709, 0.8291, 0.666]], "relaxed_in": "r²SCAN", "starting_structure": "a calculated one from the Alexandria database"}, "ground_state": {"method": "r²SCAN", "program": "dft", "energy_above_hull_meV_per_atom": 98, "magnetic_order": "none"}, "notes_on_the_results": {"notes": ["The plasma frequency is 3.68 eV in the ab plane and 3.60 along c, with a root mean square of 3.65. On their own k-mesh, these sums have 0.61 states per eV and atom at the Fermi level.", "The resistivity times λ is 16.1 × 10⁻¹⁶ Ω m² in the ab plane and 15.9 along c, with a harmonic mean of 16.1."]}, "run_times": {"this_property": ["r²SCAN single point with band energies (9 atoms, 336 k-points, bands at 62 k-points): 17 s on 4 vCPUs (AMD EPYC).", "r²SCAN single point with band energies, 2 runs (9 atoms, 336 k-points): 9 s (bands at 146 k-points) and 14 s (bands at 320 k-points) on 16 vCPUs.", "BoltzTraP2, band interpolation and Boltzmann transport, 2 runs (9 atoms, 5 bands): 4 s (62 irreducible k-points) and 5 s (146 irreducible k-points) on 4 vCPUs (Intel Xeon).", "Together these used 7.9 vCPU-minutes."]}}